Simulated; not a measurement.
{"formula": "NbBr5", "space_group": "P-1", "property": "band gap", "method": {"name": "HSE06, without phonons or spin–orbit coupling, but for the values that name the coupling", "program": "dft", "known_error": ""}, "notes": ["HSE06's band edges were sought on its k-mesh, at points where the ground state's bands lie at or near their edges, and where its own levels pointed to a narrower gap. So a place that symmetry doesn't fix is usually taken from those bands, and is only rough.", "The change that spin–orbit coupling makes to the gap is from HSE06 made self-consistent with it.", "Coordinates of k are in the reciprocal axes of the conventional cell."], "values": {"band_gap_eV": 2.41, "gap_type": "indirect", "valence_top_at": "near k = (0.14, −0.15, 0.04)", "conduction_bottom_at": "near k = (0.28, 0.19, −0.35)", "least_direct_gap_eV": 2.5, "least_direct_gap_at": "near k = (−0.19, 0.15, 0.01)", "band_gap_with_spin_orbit_eV": 2.27, "valence_top_with_spin_orbit_at": "Γ", "least_direct_gap_with_spin_orbit_eV": 2.36}, "measured": ["Measured on NbBr5 (phase not stated): band gap 2.0 eV."], "structure": {"cell": {"a": 6.485, "b": 7.067, "c": 9.614, "alpha": 108.93, "beta": 90.89, "gamma": 116.15}, "sites": [["Nb", "2i", 0.1073, 0.2225, 0.2236], ["Br", "2i", 0.0763, 0.8139, 0.5621], ["Br", "2i", 0.1236, 0.6156, 0.8516], ["Br", "2i", 0.2479, 0.1873, 0.9547], ["Br", "2i", 0.3105, 0.0051, 0.2484], ["Br", "2i", 0.4559, 0.5861, 0.3348]], "relaxed_in": "r²SCAN+rVV10", "starting_structure": "a measured one from the Crystallography Open Database"}, "ground_state": {"method": "r²SCAN+rVV10", "program": "dft", "energy_above_hull_meV_per_atom": 0, "band_gap_eV": 1.75, "magnetic_order": "none"}, "run_times": {"this_property": ["HSE06 single point with band energies (12 atoms, 32 k-points, bands at 4 k-points): 18 s on 32 vCPUs (Intel Xeon).", "HSE06 single point with band energies (12 atoms, 12 k-points, bands at 10 k-points): 19 s on 16 vCPUs (AMD EPYC).", "r²SCAN+SOC single point with band energies (12 atoms, 18 k-points, with a search for the band edges over many further k-points): 10 s on 16 vCPUs (Intel Xeon).", "HSE06+SOC single point with band energies (12 atoms, 12 k-points, bands at 4 k-points): 1.8 min on 16 vCPUs (Intel Xeon).", "r²SCAN single point (12 atoms, 32 k-points): 10 s on 4 vCPUs (AMD EPYC).", "r²SCAN single point (12 atoms, 120 k-points): 6 s on 16 vCPUs (AMD EPYC).", "r²SCAN single point with band energies, 3 runs (12 atoms, 32 k-points): from 4 s (bands at 31 k-points) to 10 s (bands at 132 k-points) on 16 vCPUs, summing to 19 s.", "Together these used 53 vCPU-minutes."]}}